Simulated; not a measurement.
{"material": "amorphous SiO₂/largely crystalline HfO₂ with an oxide layer of 50% P and 50% Tc", "family": "dipole layers between amorphous silica and largely crystalline hafnia", "design": {"dopant": "P", "codopant": "Tc", "share": 50}, "added_cations_1e14_per_cm2": {"P": 3.63, "Tc": 3.63}, "method": "Learned potentials made this structure. NEP89 quenched the two films, and PET-MAD relaxed them, and then, with every mass set to 25 u, melted the middle of the stack at 5000 K, held it at 3200 K for 4.5 ps, cooled it to 1400 K in 9 ps and then to 100 K, and relaxed it. r²SCAN at 500 eV (PAW, Γ point, dipole correction) then relaxed it for up to 12 steps, towards 0.12 eV/Å. Atoms tagged 0 stayed where the potentials put them, and those tagged 2 moved as one body. The undoped stacks' and crystalline oxides' values were calculated beforehand in the DFT code, with the same PAW files. A threshold shift is the vacuum step of a blank, which is the same stack with a layer of HfO₂, less this stack's. In trials with P alone, no chain of bonds joined the silica to the hafnia in 3 of 16 cells. The shift of such a cell is that of two separate faces with the oxide between them, and not of a bonded gate stack. In trials with Tc alone, no chain of bonds joined the silica to the hafnia in 8 of 11 cells. The shift of such a cell is that of two separate faces with the oxide between them, and not of a bonded gate stack.", "check_against_measurements": "This method missed its check: for six elements, differences between mean shifts were 0.32 V off, where 0.25 was allowed and predicting no change gives 0.44. That supports a large change's direction, and not its size. The other quantities are unchecked. No measured shift was compared for P. No measured shift was compared for Tc.", "limits": "There is no silicon channel, gate metal or fixed charge, and the layer was put at the interface by hand. The potentials have no explicit long-range electrostatics. PET-MAD's energies favour large dipoles more than r²SCAN's do, so it probably exaggerates differences between layers. The slab's free faces can set its gap. The melt's height is fixed by an assumed volume for each oxide, which the added thickness mostly repeats.", "note": "This is one small glass. Its step scatters from glass to glass by 0.6 to 1.2 V, depending on the layer, so only the mean of many is a prediction. A state's shares are as the DFT code divides it among the atoms, and another division would give other shares.", "zero_of_the_shifts": "The blank only adds HfO₂ to HfO₂, which should shift nothing, yet its vacuum step lies 0.26 ± 0.05 V from that of the stack with no layer, for an unknown cause. So the zero of these shifts is unsure by about that much, and those from the blank were mostly more negative than the measured ones.", "r2SCAN": {"vacuum_step_hafnia_less_silica_eV": 0.228, "slab_gap_eV": 0.241, "highest_filled_state_shares": {"O": 0.95, "Si": 0.0, "Hf": 0.05, "Tc": 0.0, "P": 0.0}, "lowest_empty_state_shares": {"O": 0.5, "Si": 0.01, "Hf": 0.0, "Tc": 0.49, "P": 0.0}, "threshold_shift_V": -1.643, "largest_force_left_eV_per_angstrom": 0.487, "dopants": {"P": {"effective_coordination_number": 3.89, "oxygen_bond_angstrom": 1.532, "share_of_its_oxygens_on_Si": 0.13, "share_of_its_oxygens_on_Hf": 0.73}, "Tc": {"effective_coordination_number": 3.85, "oxygen_bond_angstrom": 1.72, "share_of_its_oxygens_on_Si": 0.18, "share_of_its_oxygens_on_Hf": 0.41}}, "Si_O_Si_bridges": 43, "oxygens_on_one_Si": 10, "O_O_bonds": 0}, "structure_from_the_learned_potentials": {"cell_angstrom": [10.5, 10.5, 31.0], "elements": "O O O O O Si Si O Si Si Si O Si Si O O O Si O Si Si O O Si Si Si O O O O O Si O O O O O O O O Si O O O Si O O O O O O O O Si O O O Si Si O Si Si Si O Si O Si O O O O O Hf O O O Hf O Hf O O O O O O O Hf O O O Hf Hf O O O O Hf O O O O O O Hf Hf O Hf O Hf O O Hf O O Hf Hf O O Hf O Hf O Hf O Hf O Hf O O Hf O Hf O O Hf O O O O O O O Hf Hf O O Tc O O P O O O O Tc O O P O O O P O Tc O O O O O O P Tc O O O O", "tags": "10101100000011110010110100110001001100111010000101011100101101001011011021122222121211221221222121211111111222211122211221121112221212122121121111111111111111111111111111111111", "positions_angstrom": [[10.248, 7.414, 10.807], [6.463, 9.793, 5.141], [8.437, 6.071, 12.105], [7.145, 3.904, 5.522], [6.294, 4.626, 12.374], [9.326, 0.776, 8.911], [5.062, 9.721, 5.979], [4.737, 3.018, 6.065], [2.286, 0.317, 6.059], [1.471, 7.931, 7.328], [6.609, 5.971, 8.414], [3.157, 4.156, 7.795], [3.238, 6.468, 10.982], [9.814, 5.911, 11.304], [1.274, 8.221, 8.914], [3.982, 5.252, 11.702], [5.326, 6.929, 8.04], [5.747, 4.28, 6.257], [1.358, 9.6, 11.197], [3.699, 2.698, 7.255], [0.411, 8.78, 10.161], [4.985, 2.857, 10.935], [3.79, 0.089, 5.423], [4.834, 3.935, 12.145], [8.681, 3.822, 6.09], [6.807, 9.943, 8.408], [9.831, 9.913, 9.661], [2.875, 10.494, 13.295], [4.597, 8.189, 5.87], [6.177, 4.528, 7.808], [0.676, 4.201, 8.434], [3.881, 2.118, 10.002], [8.748, 3.639, 7.71], [8.982, 10.395, 5.202], [2.392, 5.786, 9.777], [6.778, 5.805, 9.995], [1.889, 9.407, 6.77], [8.011, 6.479, 7.694], [9.734, 2.19, 9.621], [7.68, 0.715, 8.911], [2.164, 4.345, 9.046], [4.516, 2.015, 8.474], [4.13, 3.159, 13.378], [9.978, 0.842, 7.418], [9.97, 1.032, 5.802], [5.452, 10.163, 7.518], [8.366, 7.775, 5.379], [2.558, 3.097, 10.004], [2.732, 6.909, 7.076], [1.534, 1.696, 12.256], [0.962, 0.732, 5.195], [2.883, 1.056, 15.67], [3.399, 0.696, 10.651], [2.244, 0.32, 11.792], [9.45, 2.54, 5.443], [2.49, 1.681, 6.932], [6.251, 7.355, 11.929], [7.912, 9.303, 5.72], [5.547, 8.469, 10.999], [6.365, 9.063, 9.73], [9.066, 6.73, 6.434], [6.928, 5.914, 11.615], [4.341, 6.862, 6.73], [4.889, 5.607, 5.825], [7.093, 1.217, 16.158], [9.337, 5.275, 5.752], [9.744, 3.703, 8.998], [6.834, 1.0, 14.446], [0.046, 7.358, 6.764], [4.15, 7.761, 10.544], [9.465, 4.841, 10.122], [7.828, 9.237, 7.354], [9.577, 9.504, 24.319], [3.755, 4.492, 19.814], [0.39, 1.276, 20.174], [0.189, 0.754, 24.039], [6.908, 7.754, 25.41], [5.757, 2.504, 25.849], [4.317, 2.502, 24.329], [2.949, 9.496, 25.792], [4.1, 3.479, 17.096], [0.504, 6.004, 25.855], [0.118, 1.813, 17.764], [5.757, 6.007, 25.849], [6.899, 2.134, 21.474], [6.933, 8.346, 18.549], [6.909, 4.255, 25.415], [2.947, 5.999, 25.803], [3.026, 0.68, 20.934], [0.19, 4.252, 24.042], [9.574, 2.504, 24.322], [10.401, 8.786, 20.402], [2.912, 0.752, 23.844], [5.437, 4.252, 24.033], [2.948, 2.494, 25.808], [1.529, 8.951, 21.594], [9.575, 6.004, 24.318], [10.342, 7.02, 19.587], [0.505, 2.501, 25.859], [5.575, 7.564, 20.742], [5.062, 1.56, 19.405], [8.264, 0.183, 16.507], [3.436, 10.104, 18.282], [9.971, 10.469, 17.462], [2.95, 4.239, 21.766], [0.469, 3.678, 19.44], [2.363, 9.535, 15.229], [5.438, 7.75, 24.024], [4.32, 6.0, 24.328], [2.914, 7.74, 23.843], [8.196, 2.508, 25.787], [3.256, 7.837, 21.628], [9.316, 5.56, 22.164], [2.572, 8.3, 16.937], [1.657, 7.749, 25.428], [1.655, 4.249, 25.435], [8.165, 4.254, 23.83], [3.424, 7.796, 14.258], [10.362, 5.34, 20.503], [8.164, 0.758, 23.83], [6.906, 0.755, 25.412], [4.36, 2.676, 22.216], [1.484, 0.838, 21.988], [8.196, 9.505, 25.78], [8.556, 0.965, 20.913], [1.612, 2.766, 22.072], [4.948, 1.004, 21.263], [2.912, 4.242, 23.851], [0.506, 9.502, 25.856], [4.322, 9.5, 24.321], [4.627, 6.19, 17.715], [1.657, 0.75, 25.43], [8.34, 7.862, 20.93], [0.193, 7.755, 24.034], [4.026, 1.45, 17.762], [5.757, 9.504, 25.842], [8.197, 6.008, 25.782], [9.717, 10.099, 21.938], [8.167, 7.752, 23.827], [4.053, 6.003, 22.24], [9.123, 9.992, 19.328], [5.435, 0.754, 24.027], [7.873, 3.871, 21.846], [2.544, 2.12, 13.958], [4.995, 9.585, 14.966], [1.625, 5.7, 21.349], [3.669, 4.876, 18.098], [8.302, 2.08, 19.108], [2.232, 7.127, 12.084], [0.856, 2.272, 19.052], [3.003, 7.95, 19.492], [5.498, 9.733, 12.122], [0.375, 5.148, 12.316], [6.374, 4.245, 18.467], [6.18, 9.919, 13.828], [4.346, 9.417, 22.181], [1.063, 9.35, 18.678], [2.15, 7.297, 13.631], [8.999, 4.694, 17.614], [6.76, 10.172, 20.821], [1.087, 8.315, 13.996], [0.522, 4.934, 13.907], [2.329, 2.204, 18.753], [6.909, 8.471, 20.215], [1.832, 5.864, 14.187], [7.411, 8.836, 14.05], [1.155, 3.558, 14.187], [7.583, 2.712, 16.549], [8.384, 4.464, 20.052], [5.654, 0.931, 16.74], [2.547, 8.868, 18.356], [7.895, 3.589, 18.201], [9.844, 5.315, 14.664], [9.317, 2.545, 22.088], [2.098, 5.318, 17.727], [0.61, 9.988, 15.98]]}, "structure_after_r2SCAN": {"cell_angstrom": [10.5, 10.5, 31.0], "elements": "O O O O O Si Si O Si Si Si O Si Si O O O Si O Si Si O O Si Si Si O O O O O Si O O O O O O O O Si O O O Si O O O O O O O O Si O O O Si Si O Si Si Si O Si O Si O O O O O Hf O O O Hf O Hf O O O O O O O Hf O O O Hf Hf O O O O Hf O O O O O O Hf Hf O Hf O Hf O O Hf O O Hf Hf O O Hf O Hf O Hf O Hf O Hf O O Hf O Hf O O Hf O O O O O O O Hf Hf O O Tc O O P O O O O Tc O O P O O O P O Tc O O O O O O P Tc O O O O", "tags": "10101100000011110010110100110001001100111010000101011100101101001011011021122222121211221221222121211111111222211122211221121112221212122121121111111111111111111111111111111111", "positions_angstrom": [[10.191, 7.472, 10.724], [6.463, 9.793, 5.141], [8.401, 6.172, 12.046], [7.145, 3.904, 5.522], [6.289, 4.678, 12.378], [9.298, 0.807, 8.898], [5.062, 9.721, 5.979], [4.737, 3.018, 6.065], [2.286, 0.317, 6.059], [1.471, 7.931, 7.328], [6.609, 5.971, 8.414], [3.157, 4.156, 7.795], [3.22, 6.521, 10.902], [9.754, 5.982, 11.221], [1.271, 8.249, 8.899], [4.017, 5.321, 11.584], [5.326, 6.929, 8.04], [5.747, 4.28, 6.257], [1.33, 9.668, 11.111], [3.699, 2.698, 7.255], [0.378, 8.824, 10.112], [5.017, 2.898, 10.908], [3.79, 0.089, 5.423], [4.834, 4.006, 12.094], [8.681, 3.822, 6.09], [6.807, 9.943, 8.408], [9.78, 9.936, 9.627], [2.809, 10.625, 13.171], [4.597, 8.189, 5.87], [6.177, 4.528, 7.808], [0.676, 4.201, 8.434], [3.897, 2.17, 9.99], [8.748, 3.639, 7.71], [8.982, 10.395, 5.202], [2.366, 5.83, 9.712], [6.739, 5.843, 9.997], [1.889, 9.407, 6.77], [8.011, 6.479, 7.694], [9.716, 2.212, 9.62], [7.652, 0.743, 8.889], [2.162, 4.37, 9.032], [4.516, 2.015, 8.474], [4.059, 3.275, 13.296], [9.978, 0.842, 7.418], [9.97, 1.032, 5.802], [5.452, 10.163, 7.518], [8.366, 7.775, 5.379], [2.586, 3.157, 10.014], [2.732, 6.909, 7.076], [1.432, 1.782, 12.094], [0.962, 0.732, 5.195], [2.488, 1.222, 15.472], [3.381, 0.749, 10.584], [2.187, 0.414, 11.677], [9.45, 2.54, 5.443], [2.49, 1.681, 6.932], [6.172, 7.401, 11.929], [7.912, 9.303, 5.72], [5.516, 8.488, 10.934], [6.409, 9.024, 9.698], [9.066, 6.73, 6.434], [6.887, 5.973, 11.615], [4.341, 6.862, 6.73], [4.889, 5.607, 5.825], [6.714, 1.68, 15.743], [9.337, 5.275, 5.752], [9.736, 3.72, 8.993], [6.621, 1.273, 13.998], [0.046, 7.358, 6.764], [4.122, 7.817, 10.453], [9.404, 4.892, 10.059], [7.828, 9.237, 7.354], [9.302, 10.298, 23.742], [3.467, 5.091, 19.189], [0.045, 1.897, 19.701], [-0.086, 1.548, 23.462], [6.633, 8.548, 24.833], [5.482, 3.298, 25.272], [4.042, 3.296, 23.753], [2.674, 10.29, 25.215], [3.686, 3.904, 16.526], [0.229, 6.799, 25.278], [-0.282, 2.269, 17.245], [5.482, 6.802, 25.272], [6.616, 2.869, 20.967], [6.658, 9.132, 17.932], [6.634, 5.049, 24.838], [2.672, 6.793, 25.226], [2.792, 1.505, 20.346], [-0.085, 5.047, 23.466], [9.299, 3.299, 23.745], [10.091, 9.423, 20.014], [2.636, 1.547, 23.267], [5.162, 5.046, 23.456], [2.673, 3.289, 25.231], [1.277, 9.759, 21.079], [9.3, 6.799, 23.741], [9.972, 7.729, 19.055], [0.23, 3.296, 25.282], [5.126, 8.46, 20.05], [4.871, 2.195, 18.856], [7.833, 0.618, 16.151], [3.236, 10.533, 18.014], [9.579, 10.917, 17.047], [2.663, 4.982, 21.19], [0.056, 4.238, 18.804], [1.879, 9.773, 14.944], [5.163, 8.545, 23.447], [4.045, 6.794, 23.752], [2.639, 8.534, 23.266], [7.921, 3.302, 25.21], [3.034, 8.635, 21.128], [9.018, 6.276, 21.511], [2.219, 8.771, 16.639], [1.382, 8.544, 24.852], [1.38, 5.043, 24.858], [7.89, 5.048, 23.253], [3.177, 8.038, 14.186], [10.019, 5.981, 19.842], [7.889, 1.552, 23.253], [6.63, 1.549, 24.836], [4.1, 3.457, 21.648], [1.288, 1.595, 21.451], [7.921, 10.299, 25.203], [8.263, 1.661, 20.516], [1.332, 3.515, 21.517], [4.71, 1.752, 20.77], [2.637, 5.036, 23.274], [0.231, 10.296, 25.279], [4.046, 10.295, 23.744], [4.242, 6.647, 16.947], [1.382, 1.544, 24.854], [7.876, 8.458, 20.373], [-0.082, 8.549, 23.458], [3.679, 1.911, 17.385], [5.482, 10.298, 25.266], [7.922, 6.802, 25.205], [9.314, 10.693, 21.496], [7.892, 8.546, 23.25], [3.738, 6.779, 21.648], [8.795, 10.576, 18.922], [5.16, 1.548, 23.451], [7.565, 4.629, 21.292], [2.419, 2.281, 13.79], [5.364, 9.462, 14.788], [1.266, 6.281, 20.678], [3.297, 5.368, 17.464], [7.961, 2.696, 18.621], [2.203, 7.169, 11.98], [0.462, 2.825, 18.498], [2.541, 8.403, 19.106], [5.46, 9.824, 11.964], [0.332, 5.234, 12.203], [6.008, 4.791, 17.831], [6.316, 10.063, 13.571], [4.099, 10.254, 21.631], [0.768, 10.011, 18.27], [1.996, 7.426, 13.505], [8.614, 5.261, 17.009], [6.481, 10.895, 20.311], [0.822, 8.363, 13.681], [0.421, 5.058, 13.798], [1.933, 2.732, 18.171], [6.577, 9.232, 19.603], [1.712, 6.0, 14.101], [7.741, 9.205, 13.581], [1.035, 3.684, 14.063], [7.253, 3.174, 16.021], [8.009, 5.126, 19.433], [5.217, 1.444, 16.16], [2.208, 9.412, 18.026], [7.545, 4.151, 17.651], [9.715, 5.431, 14.509], [9.029, 3.317, 21.523], [1.708, 5.794, 17.153], [0.09, 10.261, 15.507]]}, "run_times": ["melt and quench of 2 cells with the learned potential PET-MAD, 64 runs (176 atoms): 3,109 to 8,227 s each on 4 vCPUs (AMD EPYC, Intel Xeon).", "r²SCAN relaxation, 126 runs (176 atoms): 161 to 2,006 s each on 16 vCPUs (AMD EPYC, Intel Xeon).", "HSE06 single point, 3 runs (176 atoms): 823 to 1,023 s each on 16 vCPUs (AMD EPYC)."]}